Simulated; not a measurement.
{"formula": "BiIrO4", "space_group": "P2_1/c", "property": "electric field gradients and quadrupole couplings", "method": {"name": "r²SCAN", "program": "dft", "known_error": "These runs use the DFT code's usual PAW data, as the ground state did."}, "notes": ["Spin–orbit coupling is left out, which can move the gradients at and beside Bi and Ir. In our tests it moved some heavy elements' by next to nothing, and Bi's in Bi₂Se₃ by over half.", "The gradients are those of the magnetic state, whose order, uneven filling of the orbitals or slight distortion can give a site a gradient or an asymmetry that the structure's symmetry forbids. Where it makes a site's atoms differ, the largest is given. An NQR line leaves out the hyperfine field of that order, which would split it.", "The gradient at Ir depends on how its open d shell is filled, which spin–orbit coupling, left out here, can change. In our tests on four salts of Fe with nearly degenerate d orbitals, the splittings were mostly 1.6 to 3 times too large.", "The remaining notes are on the crystal's structure and ground state.", "Without a U, r²SCAN can turn an insulating oxide or halide with moments into a metal.", "The magnetic orders were compared without spin–orbit coupling, which is strong on Ir, and can change which is lowest.", "r²SCAN can give a metal moments that are too large, or that the real one lacks, and can choose the wrong order."], "caution": "Some of these results are doubtful; see the notes after them.", "values": {"sites": {"Bi": {"Vzz_1e21_V_per_m2": 16.5, "asymmetry": 0.82, "Vzz_axis": "at 83° to its shortest bond (to O)", "isotope": "209Bi", "quadrupole_coupling_size_MHz": 168, "highest_NQR_line_MHz": 26.4}, "Ir": {"Vzz_1e21_V_per_m2": -9.65, "asymmetry": 0.83, "isotope": "191Ir", "quadrupole_coupling_size_MHz": 190, "highest_NQR_line_MHz": 106}, "O1": {"Vzz_1e21_V_per_m2": -6.05, "asymmetry": 0.65, "isotope": "17O", "quadrupole_coupling_size_MHz": 3.74, "highest_NQR_line_MHz": 1.05}, "O2": {"Vzz_1e21_V_per_m2": 6.94, "asymmetry": 0.95, "isotope": "17O", "quadrupole_coupling_size_MHz": 4.3, "highest_NQR_line_MHz": 1.15}, "O3": {"Vzz_1e21_V_per_m2": 9.14, "asymmetry": 0.89, "isotope": "17O", "quadrupole_coupling_size_MHz": 5.65, "highest_NQR_line_MHz": 1.52}, "O4": {"Vzz_1e21_V_per_m2": 7.95, "asymmetry": 0.63, "isotope": "17O", "quadrupole_coupling_size_MHz": 4.92, "highest_NQR_line_MHz": 1.39}}}, "structure": {"cell": {"a": 7.541, "b": 5.465, "c": 7.455, "beta": 99.46}, "sites": [["Bi", "4e", 0.1668, 0.2228, 0.3864], ["Ir", "4e", 0.3383, 0.7321, 0.2013], ["O", "4e", 0.1145, 0.5384, 0.1836], ["O", "4e", 0.1897, 0.0113, 0.1268], ["O", "4e", 0.3381, 0.633, 0.9483], ["O", "4e", 0.4367, 0.092, 0.7993]], "relaxed_in": "r²SCAN", "starting_structure": "a calculated one from the Alexandria database"}, "ground_state": {"method": "r²SCAN", "program": "dft", "energy_above_hull_meV_per_atom": 28, "magnetic_order": "antiferromagnetic", "kind_of_order_is_decided_in_this_method": false}, "notes_on_the_results": {"notes": ["The gradients are for atoms at rest. Vzz is the tensor's principal value of largest size. A coupling is the size of eQVzz/h, for the isotope's tabulated quadrupole moment Q (Stone, IAEA, INDC(NDS)-0833, 2021, and for Bi arXiv:2503.19488). A site's number counts its element's sites in the structure's order.", "By Löwdin's projections in the DFT code, Bi's p orbital along the axis of Vzz holds 0.51 electrons, and the two across it 0.53 each on average. These counts move charge from anions to cations, so they compare only between sites with like neighbours, and to about 0.03 electron. In our tests an imbalance of under 0.2 electron followed the gradient poorly.", "The gradient at Ir is less sure than the known error says.", "At Ir, O1, O2, O3 and O4, a coarser mesh of k-points may change the gradient by up to a quarter, or by 0.04 × 10²¹ V/m² where it is small.", "Where the asymmetry is near 1, Vzz's sign and axis say little.", "The remaining notes are on the crystal's structure and ground state.", "The magnetic order is undecided, since the lowest states are too close to rank with confidence."]}, "run_times": {"this_property": ["r²SCAN single point with electric field gradients (24 atoms, 648 k-points, spin-polarised): 4.9 min on 16 vCPUs (Intel Xeon).", "r²SCAN single point with electric field gradients on a coarser k-mesh as a check (24 atoms, 300 k-points, spin-polarised): 2.5 min on 16 vCPUs (Intel Xeon).", "r²SCAN single point (24 atoms, 336 k-points, spin-polarised): 2.2 min on 16 vCPUs (AMD EPYC).", "Together these used 2.6 vCPU-hours."]}}